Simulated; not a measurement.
{"material": "amorphous SiO₂/largely crystalline HfO₂ with an oxide layer of 50% Mg and 50% W, at 3.6×10¹⁴ cations/cm²", "family": "thinner and thicker dipole layers between amorphous silica and largely crystalline hafnia", "design": {"dopant": "Mg", "codopant": "W", "share": 50, "cations": 4}, "added_cations_1e14_per_cm2": {"Mg": 1.81, "W": 1.81}, "method": "Learned potentials made this structure. NEP89 quenched the two films, and PET-MAD relaxed them, and then, with every mass set to 25 u, melted the middle of the stack at 5000 K, held it at 3200 K for 4.5 ps, cooled it to 1400 K in 9 ps and then to 100 K, and relaxed it. r²SCAN at 500 eV (PAW, Γ point, dipole correction) then relaxed it for up to 12 steps, towards 0.12 eV/Å. Atoms tagged 0 stayed where the potentials put them, and those tagged 2 moved as one body. The undoped stacks' and crystalline oxides' values were calculated beforehand in the DFT code, with the same PAW files. A threshold shift is the vacuum step of a blank, which is the same stack with a layer of HfO₂, less this stack's. The blank's layer has as many cations as this one. What HSE06 adds to the blank is taken from a blank with eight. No cell was tested for whether bonds still join the silica to the hafnia.", "check_against_measurements": "At this dose the method failed its check. With La, Al and Y, mean shifts from the blank were 0.165 V off, where predicting no shift gives 0.166, though the three came out in the measured order. From the stack with no layer, which wasn't the check's zero, they were 0.05 V off. The measured values were interpolated or scaled from other doses, and the other elements and quantities are unchecked at this one. Measured with Mg alone, in other stacks: −0.2 V (Ritzenthaler et al., ICICDT 2015) and −0.5 V (Sato et al., VLSI Symposium 2008), both at unknown doses. No measured shift was compared for W.", "limits": "There is no silicon channel, gate metal or fixed charge, and the layer was put at the interface by hand. The potentials have no explicit long-range electrostatics. PET-MAD's energies favour large dipoles more than r²SCAN's do, so it probably exaggerates differences between layers. The slab's free faces can set its gap. The melt's height is fixed by an assumed volume for each oxide, which the added thickness mostly repeats.", "note": "This is one small glass. Its step scatters from glass to glass by 0.6 to 1.2 V, depending on the layer, so only the mean of many is a prediction. A state's shares are as the DFT code divides it among the atoms, and another division would give other shares.", "zero_of_the_shifts": "The blank only adds HfO₂ to HfO₂, which should shift nothing, yet its vacuum step lies 0.21 ± 0.05 V from that of the stack with no layer, for an unknown cause. So the zero of these shifts is unsure by about that much, and those from the blank were mostly more negative than the measured ones.", "threshold_shift_of_all_cells_V": {"mean": -0.209, "standard_error": 0.069, "cells": 128, "mean_from_the_stack_with_no_layer": 0.004}, "r2SCAN": {"vacuum_step_hafnia_less_silica_eV": -0.498, "slab_gap_eV": 1.949, "highest_filled_state_shares": {"Si": 0.0, "O": 0.96, "Hf": 0.04, "Mg": 0.0, "W": 0.0}, "lowest_empty_state_shares": {"Si": 0.03, "O": 0.4, "Hf": 0.02, "Mg": 0.0, "W": 0.55}, "threshold_shift_V": -1.246, "largest_force_left_eV_per_angstrom": 0.05, "dopants": {"Mg": {"effective_coordination_number": 4.38, "oxygen_bond_angstrom": 2.075, "share_of_its_oxygens_on_Si": 0.0, "share_of_its_oxygens_on_Hf": 1.0}, "W": {"effective_coordination_number": 4.61, "oxygen_bond_angstrom": 1.848, "share_of_its_oxygens_on_Si": 0.5, "share_of_its_oxygens_on_Hf": 0.4}}, "Si_O_Si_bridges": 44, "oxygens_on_one_Si": 9, "O_O_bonds": 0}, "structure_from_the_learned_potentials": {"cell_angstrom": [10.5, 10.5, 28.0], "elements": "Si O O O O O O Si O Si O O Si O Si Si O O O O O O O Si O Si Si Si O Si O O Si O Si O O O Si Si O O O O O O Si Si O O O O O O Si Si O O O O O Si Si O O O O Si O Si O Si O Hf Hf O Hf Hf Hf O O Hf Hf O O Hf Hf O Hf O O O O O O O Hf O Hf Hf O O O Hf O O O O O O Hf O O Hf O O O Hf O O O Hf O O O Hf O Hf O O O O O O O Hf Hf O Hf Hf O O O O O O Mg W O W O O O O O Mg", "tags": "000101010101000101100110101010011100000101101001111000110010110010111110122221212221221211212122211112212211221111111222222112211121212112212111111111111111", "positions_angstrom": [[4.192, 7.309, 6.312], [10.113, 2.678, 6.988], [5.676, 0.878, 5.19], [3.75, 4.665, 12.188], [7.445, 2.252, 6.696], [5.68, 8.352, 12.804], [2.158, 2.069, 6.467], [7.276, 8.57, 12.873], [2.629, 6.923, 6.085], [1.536, 1.285, 12.338], [1.363, 6.406, 8.413], [2.054, 5.758, 10.742], [7.486, 5.762, 8.647], [6.693, 7.176, 8.534], [5.198, 10.013, 6.01], [8.054, 0.431, 9.802], [8.448, 8.192, 6.446], [7.675, 5.437, 10.243], [1.491, 7.716, 13.35], [10.499, 6.681, 6.045], [5.989, 3.708, 5.323], [4.044, 2.36, 10.402], [1.197, 8.236, 10.668], [3.377, 1.341, 7.263], [3.048, 9.985, 16.661], [1.363, 6.176, 6.785], [9.209, 0.143, 12.635], [5.959, 2.256, 6.073], [2.706, 2.102, 13.187], [1.162, 3.162, 7.149], [6.44, 9.789, 7.031], [8.949, 5.673, 12.731], [1.006, 6.744, 9.988], [9.066, 0.553, 11.047], [8.837, 1.728, 7.293], [5.156, 6.067, 5.953], [8.263, 9.516, 8.849], [6.666, 4.734, 7.693], [5.213, 7.354, 9.15], [9.337, 5.394, 14.287], [4.788, 8.552, 5.406], [5.434, 2.285, 12.497], [4.656, 6.065, 10.024], [4.737, 2.256, 7.173], [6.493, 0.932, 10.244], [1.644, 3.34, 8.704], [6.424, 5.077, 6.099], [5.14, 1.31, 11.071], [7.552, 1.928, 15.664], [8.386, 6.071, 15.38], [3.291, 7.308, 15.249], [8.926, 6.031, 7.963], [8.643, 1.626, 8.901], [3.774, 10.405, 6.679], [3.552, 6.03, 11.241], [8.646, 6.282, 11.283], [4.245, 7.67, 7.91], [7.83, 5.786, 5.598], [5.301, 8.624, 10.129], [1.404, 4.589, 6.462], [3.606, 7.583, 11.796], [1.055, 8.78, 12.232], [8.938, 6.659, 6.453], [8.978, 0.225, 6.681], [0.045, 1.388, 12.964], [2.813, 1.052, 8.76], [10.008, 6.376, 10.434], [2.499, 2.303, 9.705], [1.485, 1.982, 10.893], [4.698, 8.801, 11.614], [10.03, 9.232, 12.573], [8.029, 9.513, 7.239], [9.177, 8.978, 17.022], [9.598, 1.383, 22.383], [4.351, 9.216, 21.282], [0.852, 7.777, 22.806], [6.1, 1.381, 22.383], [1.07, 2.712, 17.542], [9.598, 6.632, 22.382], [8.896, 0.457, 14.252], [2.6, 8.1, 20.989], [7.848, 9.219, 21.285], [2.6, 6.629, 22.379], [4.296, 4.146, 19.131], [0.846, 5.337, 22.748], [0.85, 3.966, 21.28], [7.787, 7.712, 16.382], [7.844, 5.339, 22.755], [2.501, 10.349, 18.515], [4.4, 9.662, 19.083], [7.851, 2.531, 22.809], [1.526, 6.717, 17.131], [6.1, 2.852, 20.994], [1.912, 10.199, 12.348], [7.851, 7.781, 22.81], [4.349, 7.778, 22.808], [7.848, 3.969, 21.283], [0.756, 8.863, 15.553], [4.613, 5.905, 15.978], [6.276, 10.423, 18.658], [7.558, 4.063, 19.064], [2.6, 2.849, 20.988], [4.348, 2.528, 22.808], [9.776, 2.102, 15.009], [7.845, 0.09, 22.758], [9.588, 0.13, 20.798], [8.198, 1.076, 18.42], [6.494, 9.677, 16.73], [0.852, 2.528, 22.807], [2.595, 0.125, 20.797], [2.518, 5.566, 18.531], [7.783, 9.262, 19.255], [4.333, 6.438, 17.974], [4.37, 3.036, 17.428], [7.479, 10.168, 12.602], [2.889, 4.409, 16.86], [9.648, 3.003, 16.914], [0.85, 9.216, 21.281], [9.598, 8.104, 20.994], [6.095, 0.129, 20.798], [0.846, 0.087, 22.75], [4.35, 3.967, 21.281], [2.596, 5.375, 20.796], [0.567, 0.979, 18.279], [2.922, 1.829, 18.027], [6.1, 6.629, 22.382], [6.094, 5.378, 20.796], [6.142, 5.513, 18.748], [5.822, 1.775, 17.909], [1.131, 4.144, 18.979], [4.35, 0.086, 22.753], [5.882, 4.427, 16.939], [6.101, 8.102, 20.994], [0.938, 9.166, 19.142], [9.587, 5.379, 20.797], [7.724, 2.746, 17.552], [9.61, 10.02, 18.61], [9.599, 2.854, 20.994], [2.6, 1.38, 22.38], [6.887, 0.134, 14.967], [4.349, 5.336, 22.752], [7.308, 6.851, 18.088], [5.792, 7.358, 15.801], [4.956, 0.053, 14.688], [0.338, 5.901, 14.744], [7.91, 7.682, 11.679], [3.032, 0.876, 15.215], [1.418, 7.32, 15.322], [9.391, 3.794, 14.24], [4.255, 3.318, 13.456], [7.651, 8.594, 14.447], [5.016, 4.717, 14.287], [4.459, 10.434, 11.63], [4.141, 2.616, 15.182], [1.21, 1.938, 15.613], [4.559, 8.973, 15.896]]}, "structure_after_r2SCAN": {"cell_angstrom": [10.5, 10.5, 28.0], "elements": "Si O O O O O O Si O Si O O Si O Si Si O O O O O O O Si O Si Si Si O Si O O Si O Si O O O Si Si O O O O O O Si Si O O O O O O Si Si O O O O O Si Si O O O O Si O Si O Si O Hf Hf O Hf Hf Hf O O Hf Hf O O Hf Hf O Hf O O O O O O O Hf O Hf Hf O O O Hf O O O O O O Hf O O Hf O O O Hf O O O Hf O O O Hf O Hf O O O O O O O Hf Hf O Hf Hf O O O O O O Mg W O W O O O O O Mg", "tags": "000101010101000101100110101010011100000101101001111000110010110010111110122221212221221211212122211112212211221111111222222112211121212112212111111111111111", "positions_angstrom": [[4.192, 7.309, 6.312], [10.113, 2.678, 6.988], [5.676, 0.878, 5.19], [3.778, 4.646, 12.18], [7.445, 2.252, 6.696], [5.672, 8.298, 12.754], [2.158, 2.069, 6.467], [7.274, 8.45, 12.809], [2.629, 6.923, 6.085], [1.542, 1.203, 12.296], [1.363, 6.406, 8.413], [2.071, 5.712, 10.721], [7.486, 5.762, 8.647], [6.693, 7.176, 8.534], [5.198, 10.013, 6.01], [8.045, 0.422, 9.789], [8.448, 8.192, 6.446], [7.705, 5.354, 10.207], [1.502, 7.569, 13.253], [10.499, 6.681, 6.045], [5.989, 3.708, 5.323], [4.029, 2.358, 10.395], [1.258, 8.211, 10.606], [3.377, 1.341, 7.263], [3.106, 9.675, 16.528], [1.363, 6.176, 6.785], [9.232, 0.008, 12.582], [5.959, 2.256, 6.073], [2.712, 2.083, 13.063], [1.162, 3.162, 7.149], [6.44, 9.789, 7.031], [9.03, 5.543, 12.662], [1.032, 6.715, 9.98], [9.047, 0.519, 11.034], [8.837, 1.728, 7.293], [5.156, 6.067, 5.953], [8.263, 9.516, 8.849], [6.666, 4.734, 7.693], [5.213, 7.354, 9.15], [9.444, 5.204, 14.195], [4.788, 8.552, 5.406], [5.498, 2.204, 12.431], [4.672, 6.055, 10.01], [4.737, 2.256, 7.173], [6.477, 0.902, 10.194], [1.644, 3.34, 8.704], [6.424, 5.077, 6.099], [5.132, 1.279, 11.025], [7.612, 1.751, 15.563], [8.54, 5.913, 15.303], [3.372, 7.054, 15.091], [8.926, 6.031, 7.963], [8.643, 1.626, 8.901], [3.774, 10.405, 6.679], [3.564, 5.998, 11.232], [8.681, 6.183, 11.248], [4.245, 7.67, 7.91], [7.83, 5.786, 5.598], [5.305, 8.637, 10.101], [1.404, 4.589, 6.462], [3.6, 7.567, 11.746], [1.096, 8.688, 12.187], [8.938, 6.659, 6.453], [8.978, 0.225, 6.681], [0.046, 1.281, 12.902], [2.813, 1.052, 8.76], [10.029, 6.361, 10.402], [2.487, 2.294, 9.704], [1.454, 1.876, 10.84], [4.687, 8.785, 11.583], [10.052, 9.111, 12.449], [8.029, 9.513, 7.239], [9.23, 8.822, 16.867], [9.699, 1.082, 22.249], [4.451, 8.916, 21.148], [0.952, 7.477, 22.673], [6.2, 1.081, 22.25], [1.174, 2.446, 17.42], [9.699, 6.332, 22.248], [8.969, 0.238, 14.214], [2.701, 7.799, 20.856], [7.949, 8.919, 21.152], [2.7, 6.328, 22.245], [4.383, 3.872, 19.003], [0.946, 5.036, 22.615], [0.95, 3.665, 21.147], [7.858, 7.514, 16.294], [7.945, 5.038, 22.622], [2.594, 10.066, 18.382], [4.493, 9.388, 18.951], [7.951, 2.231, 22.675], [1.636, 6.46, 17.007], [6.2, 2.551, 20.86], [1.936, 10.12, 12.365], [7.951, 7.48, 22.676], [4.449, 7.477, 22.674], [7.948, 3.668, 21.15], [0.807, 8.602, 15.494], [4.691, 5.682, 15.89], [6.367, 10.169, 18.549], [7.654, 3.816, 18.95], [2.7, 2.549, 20.855], [4.448, 2.228, 22.674], [9.827, 1.916, 14.921], [7.945, -0.211, 22.624], [9.688, -0.171, 20.664], [8.291, 0.83, 18.33], [6.554, 9.436, 16.621], [0.952, 2.227, 22.673], [2.695, -0.176, 20.663], [2.614, 5.294, 18.432], [7.876, 8.998, 19.12], [4.422, 6.194, 17.885], [4.475, 2.79, 17.298], [7.5, 10.047, 12.556], [2.987, 4.166, 16.754], [9.742, 2.749, 16.83], [0.95, 8.915, 21.147], [9.698, 7.803, 20.86], [6.195, -0.172, 20.664], [0.946, -0.214, 22.617], [4.45, 3.666, 21.147], [2.696, 5.074, 20.662], [0.678, 0.72, 18.171], [3.034, 1.53, 17.806], [6.2, 6.329, 22.249], [6.194, 5.078, 20.662], [6.24, 5.269, 18.63], [5.914, 1.517, 17.79], [1.236, 3.865, 18.861], [4.45, -0.214, 22.62], [5.969, 4.196, 16.824], [6.201, 7.802, 20.86], [1.031, 8.888, 19.002], [9.687, 5.078, 20.663], [7.816, 2.493, 17.468], [9.706, 9.774, 18.492], [9.699, 2.553, 20.86], [2.7, 1.079, 22.247], [6.942, -0.039, 14.902], [4.449, 5.035, 22.618], [7.412, 6.6, 17.98], [5.872, 7.123, 15.704], [5.009, -0.112, 14.624], [0.481, 5.634, 14.6], [7.888, 7.547, 11.631], [3.107, 0.653, 15.162], [1.5, 7.082, 15.226], [9.413, 3.606, 14.149], [4.286, 3.209, 13.376], [7.684, 8.412, 14.362], [5.178, 4.519, 14.2], [4.438, 10.414, 11.59], [4.188, 2.432, 15.066], [1.28, 1.709, 15.481], [4.637, 8.73, 15.741]]}, "run_times": ["melt and quench of 2 cells with the learned potential PET-MAD, 64 runs (156 atoms): 2,168 to 6,032 s each on 4 vCPUs (AMD EPYC, Intel Xeon).", "r²SCAN relaxation, 128 runs (156 atoms): 76 to 901 s each on 16 vCPUs (AMD EPYC, Intel Xeon).", "HSE06 single point, 4 runs (156 atoms): 387 to 695 s each on 16 vCPUs (AMD EPYC)."]}